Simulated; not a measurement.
{"series": "HfO2 with n Si on cation sites, in a cell of 32 formula units, as a (111) film at +2% strain", "what_changes": "the number n", "about": "These values are gathered from the members' own records, and the series may have further members that aren't given here. A pair of members is compared in the methods that have both. The methods disagree on it if two put it in opposite orders, each by more than any stated margin, and it's otherwise too close to tell if one is within that margin. Signs are counted likewise. A percentage is null where the mean size is within the margin. Agreement between methods doesn't show that they're right.", "quantities": [{"quantity": "the monoclinic (P2₁/c) phase's energy over that of the polar phase in the film's named orientation, in meV per formula unit"}, {"quantity": "the best-oriented polar phase's energy over that of the polar phase in the film's named orientation, in meV per formula unit"}, {"quantity": "the polar phase's gap, in eV", "methods_and_checks": ["DFT, from structures that the learned potential PET-MAD proposed. Each semilocal functional has its own relaxations, and any other method is a single point on those of r²SCAN+rVV10. A film is a bulk cell, strained from its own composition's stress-free polar phase. The gap counts a defect's level. The nearest checks against measurements follow. The HSE06 gap, against a film of Hf0.5Zr0.5O2: 6% too high on 1 value (mark 10%). This met our marks."], "agreement": {"margin": 0.03, "all methods": {"on_each_pair's_order": {"agree": 1, "disagree": 0}}, "PBEsol against r²SCAN+rVV10": {"on_each_pair's_order": {"agree": 1, "disagree": 0}, "mean_difference": -0.59, "mean_absolute_difference_as_percent_of_the_mean_size": 12.1}, "LDA against r²SCAN+rVV10": {"on_each_pair's_order": {"agree": 1, "disagree": 0}, "mean_difference": -0.635, "mean_absolute_difference_as_percent_of_the_mean_size": 13.0}, "HSE06 against r²SCAN+rVV10": {"on_each_pair's_order": {"agree": 1, "disagree": 0}, "mean_difference": 1.17, "mean_absolute_difference_as_percent_of_the_mean_size": 24.0}}}, {"quantity": "the barrier to uniform reversal by the tetragonal structure, in meV per formula unit"}, {"quantity": "the barrier on the lowest free path found, in meV per formula unit"}, {"quantity": "the polarisation that reverses by the tetragonal structure, in μC/cm²", "methods_and_checks": ["DFT, from structures that the learned potential PET-MAD proposed. Each semilocal functional has its own relaxations, and any other method is a single point on those of r²SCAN+rVV10. A film is a bulk cell, strained from its own composition's stress-free polar phase. The nearest checks against measurements follow, for r²SCAN+rVV10. The polarisation by the tetragonal route, against spontaneous ones inferred from Y-doped HfO2 films: 12% off on 3 values (mark 20%). This met our marks. That polarisation, against √3 times the remanent one of (111) HfO2 films with Ce, Y or Zr: 2.1 times as large on 5 values (mark 20%); the changes are 46% off; 2 of 2 go the right way. This missed our marks. A remanent value counts only the part of a film that is polar and switches."]}]}